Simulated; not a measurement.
{"formula": "Ce4Mn4O11", "space_group": "Pm", "property": "relaxed structure and formation energy", "method": {"name": "r²SCAN+U (U = 1 eV on Ce and 1.7 eV on Mn)", "program": "dft", "known_error": "On oxides and halides of Ce and uranium in our tests, it missed measured formation enthalpies by 0.04 eV per atom on average."}, "notes": ["The hull is built from a list of measured and predicted phases of these elements, in the same method. Most of those were relaxed by a learned potential and then loosely by DFT, which in a few left the potential's cell as it was.", "The energies of the metals with a U, and of O₂, F₂ and Cl₂, each have a shift that is fitted to measured formation enthalpies.", "A label such as Ce1 counts that element's sites, in the structure's order.", "The formation energy is relative to Ce's fitted energy, Mn's fitted energy and O₂'s fitted energy.", "Our list of phases has no other structure of this formula, so none was compared.", "In our tests on oxides, the gap in r²SCAN with a U missed measured ones by 0.5 eV on average, and was about as often too wide as too narrow.", "r²SCAN+U can choose the wrong magnetic order, or give one to a crystal that really has none."], "caution": "Some of these results are doubtful; see the notes after them.", "values": {"formation_energy_eV_per_atom": -2.944, "energy_above_hull_meV_per_atom": 93, "band_gap_eV": 0.34, "gap_is_direct": true, "least_direct_gap_eV": 0.34, "density_g_per_cm3": 6.36, "volume_Å3_per_atom": 13.14, "magnetic_order": "ferrimagnetic", "kind_of_order_is_decided_in_this_method": false, "net_moment_μB_per_formula_unit": 4.0, "dimensions_of_bonding": 3, "is_polar": true, "nearest_neighbours_Å": {"Mn–O": 1.93, "Ce–O": 2.3}, "neighbours": {"Ce1 and Ce2": "8 O at 2.30 to 2.96 Å [more O from 3.29 Å]", "Ce3 and Ce4": "7 O at 2.32 to 2.77 Å [more O from 3.26 Å]", "Mn1": "5 O at 1.93 to 2.02 Å [MnO₅ square pyramid]", "Mn2": "6 O at 2.05 to 2.21 Å [MnO₆ octahedron, angles 86 to 94°]", "O1, O2 and O3": "2 Mn at 2.02 to 2.07 Å (143 to 148° apart) and 2 Ce at 2.30 to 2.47 Å", "O4": "2 Mn at 1.94 and 2.18 Å and 3 Ce (1 at 2.39, 1 at 2.73 and 1 at 2.75 Å)", "O5": "2 Mn at 1.94 and 2.14 Å (153° apart) and 3 Ce (1 at 2.44, 1 at 2.66 and 1 at 2.77 Å)", "O6 and O7": "2 Mn (1 at 1.93 to 1.95 and 1 at 2.21 Å) and 3 Ce (2 at 2.34 to 2.53 and 1 at 2.91 to 2.96 Å)"}, "shortest_distances_of_other_pairs_Å": {"Ce–Mn": 3.2, "Ce–Ce": 3.77, "Mn–Mn": 3.83}, "lowest_mixture_of_other_formulas": [{"formula": "MnO", "space_group": "Fm-3m", "share_of_atoms": 0.421, "formation_energy_eV_per_atom": -1.97, "structure_is_from": "the Materials Project"}, {"formula": "Ce7O12", "space_group": "R-3", "share_of_atoms": 0.375, "formation_energy_eV_per_atom": -3.819, "structure_is_from": "the Materials Project"}, {"formula": "Ce11O20", "space_group": "P-1", "share_of_atoms": 0.204, "formation_energy_eV_per_atom": -3.804, "structure_is_from": "the Materials Project"}], "energy_above_that_mixture_meV_per_atom": 93}, "structure": {"cell": {"a": 5.525, "b": 7.918, "c": 5.708, "beta": 90.32}, "sites": [["Ce", "1a", 0, 0, 0], ["Ce", "1a", 0.4735, 0, 0.5038], ["Ce", "1b", 0.4936, 0.5, 0.5893], ["Ce", "1b", 0.9559, 0.5, 0.1062], ["Mn", "2c", 0.484, 0.2421, 0.045], ["Mn", "2c", 0.9804, 0.2513, 0.5481], ["O", "1a", 0.5912, 0, 0.0883], ["O", "1a", 0.8834, 0, 0.5807], ["O", "1b", 0.0795, 0.5, 0.5175], ["O", "2c", 0.1965, 0.2095, 0.2346], ["O", "2c", 0.2902, 0.2075, 0.7657], ["O", "2c", 0.6691, 0.3136, 0.3201], ["O", "2c", 0.7497, 0.313, 0.851]], "relaxed_in": "r²SCAN+U (U = 1 eV on Ce and 1.7 eV on Mn)", "before_relaxation": {"source": "a calculated one from the Open Quantum Materials Database", "space_group": "Pm", "cell": {"a": 5.559, "b": 7.914, "c": 5.729, "beta": 90.21}, "sites": [["Ce", "1a", 0, 0, 0], ["Ce", "1a", 0.4697, 0, 0.5035], ["Ce", "1b", 0.4951, 0.5, 0.5966], ["Ce", "1b", 0.9609, 0.5, 0.1089], ["Mn", "2c", 0.484, 0.2426, 0.0479], ["Mn", "2c", 0.9783, 0.2525, 0.5506], ["O", "1a", 0.5911, 0, 0.093], ["O", "1a", 0.8903, 0, 0.5808], ["O", "1b", 0.0743, 0.5, 0.5258], ["O", "2c", 0.1966, 0.213, 0.2435], ["O", "2c", 0.2827, 0.2114, 0.7686], ["O", "2c", 0.6745, 0.3129, 0.3234], ["O", "2c", 0.7511, 0.3108, 0.8483]]}}, "notes_on_the_results": {"notes": ["One compound that might be among its lowest competing phases, Ce₁₆O₂₇ (from the Materials Project, space group P1, with 86 atoms in its primitive cell), went uncalculated, so the energy above the hull may be too low.", "DFT reaches this structure both by itself and after a learned potential has taken the relaxation's first steps. No distortion of lower symmetry was looked for, except any that an order of spins or orbitals brings, so the crystal may be unstable against one.", "Through their 8 O, Ce1 and Ce2 each share faces with 2 Mn, edges with 4 Ce and 4 Mn, and corners with 6 Ce and 2 Mn. Through its 7 O, Ce3 shares edges with 4 Ce and 6 Mn, and corners with 5 Ce and 2 Mn. Through its 7 O, Ce4 shares faces with 2 Mn, edges with 4 Ce and 2 Mn, and corners with 5 Ce and 4 Mn. Through its 5 O, Mn1 shares a face with 1 Ce, edges with 4 Ce, and corners with 3 Ce and 5 Mn (Mn–O–Mn 143 to 153°). Through its 6 O, Mn2 shares faces with 2 Ce, edges with 4 Ce, and corners with 2 Ce and 6 Mn (Mn–O–Mn 144 to 153°).", "The relaxed crystal is itself among the listed phases, one from OQMD.", "The magnetic order is undecided, since the lowest states are too close to rank with confidence.", "An order of the f orbitals shifts atoms by up to 0.02 Å, which is averaged out in the structure that is given. Before that averaging, Ce2 has 8 O at 2.30 to 2.93 Å.", "Occupations of the f and d shells' natural orbitals, out of 1 for each spin, with U = 1 eV on Ce and 1.7 eV on Mn: Ce1, majority 0.99, 0.03 × 2, 0.02 × 2, 0.01 × 2 and minority 0.03, 0.02 × 2, 0.01 × 4; Ce2, majority 0.99, 0.03, 0.02 × 3, 0.01 × 2 and minority 0.02 × 3, 0.01 × 4; Ce3, majority 0.96, 0.04, 0.03, 0.02 × 2, 0.01 × 2 and minority 0.03 × 2, 0.02, 0.01 × 4; Ce4, majority 0.97, 0.03 × 2, 0.02 × 2, 0.01 × 2 and minority 0.03, 0.02 × 2, 0.01 × 4. Other sites are left out.", "The electrons with a U may settle in several states, and this is the lowest that a search found in this cell. The orbitals with a U have less symmetry than the starting structure, and the atoms were free to follow. The moment on Ce is the spin alone, without the orbital moment, which opposes the spin and is usually larger.", "The band gap is direct, at the zone-boundary point k = (0, 0.5, 0.5). Both edges of the gap belong to the majority spin. The valence bands are as high at the zone-boundary point k = (0.5, 0.5, −0.5), to within 0.01 eV. Here k is in the reciprocal axes of the conventional cell."]}, "run_times": {"relaxation_and_ground_state": ["The learned potential PET-OMat, first guess at the structure, which DFT may not use (19 atoms): 8 s on 4 vCPUs (Intel Xeon).", "r²SCAN+U single point, 15 runs (spin-polarised): from 43 s (19 atoms, 24 k-points, light settings) to 27 min (19 atoms, 60 k-points, light settings) on 4 vCPUs, summing to 2.8 h.", "r²SCAN+U single point, 12 runs (spin-polarised): from 33 s (19 atoms, 60 k-points, light settings) to 3.4 min (19 atoms, 150 k-points) on one H100 GPU, summing to 19 min.", "r²SCAN+U single point (19 atoms, 192 k-points, spin-polarised): 9.6 min on 32 vCPUs (AMD EPYC).", "r²SCAN+U single point, 46 runs (spin-polarised): from 1.9 min (19 atoms, 60 k-points, light settings) to 21 min (19 atoms, 150 k-points) on 16 vCPUs, summing to 4.2 h.", "r²SCAN+U search for the lowest filling of the orbitals, 3 runs (19 atoms, 12 k-points, spin-polarised, light settings): 6.9 to 13 min each on 4 vCPUs, summing to 28 min.", "r²SCAN+U search for the lowest filling of the orbitals (19 atoms, 12 k-points, spin-polarised, light settings): 95 s on one H100 GPU.", "r²SCAN+U relaxation, 6 runs (19 atoms, spin-polarised): from 3.5 min (36 k-points, 4 steps) to 39 min (150 k-points, 15 steps) on 16 vCPUs, summing to 2.3 h.", "r²SCAN+U relaxation, 3 runs (spin-polarised, 10 steps): from 6.3 min (19 atoms, 72 k-points) to 14 min (38 atoms, 45 k-points) on one H100 GPU, summing to 27 min.", "r²SCAN+U single point, with its SCF unconverged, 4 runs (spin-polarised): from 17 min (19 atoms, 192 k-points) to 99 min (38 atoms, 36 k-points, light settings) on 4 vCPUs, summing to 2.9 h.", "r²SCAN+U relaxation, with its SCF unconverged, 3 runs (19 atoms, 72 k-points, spin-polarised): from 8.8 min to 59 min (3 steps) on 4 vCPUs, summing to 78 min.", "r²SCAN+U relaxation, with its SCF unconverged, 2 runs (19 atoms, 72 k-points, spin-polarised): 2.9 to 4.9 min each on 16 vCPUs.", "r²SCAN+U relaxation, with its SCF unconverged, 2 runs (spin-polarised): 27 s (19 atoms, 72 k-points) and 58 s (38 atoms, 45 k-points) on one H100 GPU.", "r²SCAN+U single point with band energies, 2 runs (19 atoms, 150 k-points, spin-polarised): 2.3 min (bands at 52 k-points) and 3.5 min (bands at 277 k-points) on 16 vCPUs (AMD EPYC).", "Together these used 144 vCPU-hours and 50 min of an H100."]}}